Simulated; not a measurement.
{"formula": "SrBi2O6", "space_group": "P-31m", "property": "barrier to an ion's migration", "of": {"ion": "Sr", "charge": 2, "mechanism": "vacancy", "path": "the easiest that leads in all three directions"}, "method": {"name": "r²SCAN in a supercell, on paths from nudged elastic bands in the learned potential PET-MAD", "program": "The DFT code, with UPET 0.3.1 and ASE 3.30 for the paths", "known_error": "For doubly charged ions in crystals without moments we have compared only four barriers with measurements, which plain r²SCAN missed by 0.1 to 0.3 eV, three of them too low; the highest of those barriers is about 2.7 eV."}, "notes": ["The barrier is the least energy, above the lowest form of one isolated vacancy, at which the hops that were found join into one network in three directions. The energy to make the vacancy, its binding to other defects, and zero-point motion are left out.", "The supercell has 54 atoms and repeats every 9.6 Å, with the crystal's lattice held. The vacancy is made by removing Sr²⁺, against a uniform background charge, so no polaron goes with it.", "The potential's own figures and the size corrections come from structures that the learned potential PET-MAD relaxed and DFT didn't. The potential was trained on r²SCAN, and has no notion of charge.", "Each energy has its own size correction, for the strain between the defect and its periodic copies, which the potential finds in a cell of 324 atoms. By a sum over point charges, the charge's interaction with its copies makes the barrier too high by about 2.4 eV divided by the static permittivity, which wasn't calculated.", "The search follows a limited number of forms and hops, and can miss a lower path.", "Fixed settings of the search for hops, unless a run says otherwise: BFGS relaxes the defect's forms to 0.015 eV/Å or for 150 steps, whichever comes first. Each hop is first relaxed halfway along, in up to 5 of the roomiest ways past the atoms in between. Only hops that may bear on a barrier, and a few more, get a band, by one of those ways. Another way gets one only if its middle lies below that band's top, so a lower way can be missed. A band starts with 5 to 9 images between its ends, and has springs of 1 eV/Å² and the improved tangent. FIRE moves it to 0.3 eV/Å or for 25 steps, and then, with its top image climbing and looser limits for the others, to 0.04 eV/Å or for 80 steps. A band that passes a resting place is split there. A top image that hasn't settled is then moved on its own, by BFGS. A hop is given up if its ends relax to other places, if over 0.12 eV/Å is left on its top image, or if an atom jumps over 2.2 Å between images. In a larger cell BFGS relaxes each form and saddle to 0.01 eV/Å or for 110 steps, with a saddle kept from moving along its unstable mode, or along its band if none is found. It counts as lost there if its fastest atom's distance to one of its 4 nearest neighbours changes by over 0.3 Å. Any band still running 120 minutes into the search is stopped, and so is any relaxation at 180 minutes.", "Fixed settings of the denser bands in PET-MAD: up to 12 hops that still have no saddle, and may decide the easiest path or the barrier that was asked for, get such bands from two starts, and keep the lower. Those have 7 to 35 images between their ends, whatever number the run has set, and springs of 5 eV/Å². FIRE moves them whole for up to 250 steps, and only then do their top images climb, by BFGS. They are given up 220 minutes into the search, and in this potential the search's other two limits on time are 180 minutes longer than usual.", "Fixed settings of DFT's correction of a hop: it takes up to 10 quasi-Newton steps, which start from the potential's force constants and move no atom over 0.2 Å. They end once the next is predicted to change the energy by under 0.02 eV, or 0.06 after the last that is allowed, and that change is added. A saddle whose first forces reach 0.15 eV/Å (rms) is also tested by a step off it, if any step is left.", "The values leave out spin–orbit coupling.", "The remaining notes are on the crystal's structure and ground state.", "The gap in r²SCAN is typically 20 to 30% too narrow, by our tests."], "caution": "The crystal's structure or ground state is in some doubt; see the notes after the results.", "values": {"barrier_in_all_three_directions_eV": 2.9, "hops_calculated_in_DFT": [{"between": "two Sr sites", "length_Å": 5.57, "direction": "along a", "saddle_above_the_lowest_form_eV": 2.44}, {"between": "two Sr sites", "length_Å": 5.37, "direction": "along c", "saddle_above_the_lowest_form_eV": 2.9}], "neighbours_of_the_moving_ion": {"at_the_limiting_saddle": "6 O at 2.41 Å and 6 Bi at 3.27 Å", "nearest_other_atom_there": "O at 3.74 Å", "nearest_O_there_had_they_not_moved": "2.37 Å", "nearest_O_when_it_is_on_its_lattice_site": "6 at 2.56 Å"}, "size_correction_in_the_barrier_eV": -0.51, "by_the_learned_potential_alone": {"barrier_in_all_three_directions_eV": 3.0, "energies_along_the_limiting_hop_without_size_correction_eV": [0.0, 0.42, 1.47, 2.41, 3.1, 3.51, 3.16, 2.45, 1.53, 0.45, 0.0], "limiting_hop_bows_by_Å": 0.0}}, "structure": {"cell": {"a": 5.571, "c": 5.369}, "sites": [["Sr", "1a", 0, 0, 0], ["Bi", "2d", "1/3", "2/3", 0.5], ["O", "6k", 0.3706, 0, 0.2831]], "relaxed_in": "r²SCAN", "starting_structure": "a measured one from the Crystallography Open Database"}, "ground_state": {"method": "r²SCAN", "program": "dft", "energy_above_hull_meV_per_atom": 21, "magnetic_order": "none"}, "notes_on_the_results": {"notes": ["For the vacancy, DFT's energy is that of a structure which the potential relaxed and DFT didn't, since DFT's forces on it were already small.", "On the potential's vacancy and saddle, r²SCAN found forces of 0.13 eV/Å (rms). Relaxing the saddle in r²SCAN moved atoms by up to 0.07 Å. That took 1 step for the saddle.", "The easiest path, which crosses the crystal in the ab plane, takes 2.44 eV, by a calculation that rests partly on structures which only the potential relaxed.", "In the supercell the potential has 2.57 eV for the saddle that limits its own easiest path, and on the same structures, with no atom moved, a second potential, PET-OMat, has 2.47 eV.", "The remaining notes are on the crystal's structure and ground state.", "Learned potentials relaxed some other structures of this formula and put them higher, and DFT didn't calculate them, so one may still be lower."]}, "run_times": {"this_property": ["The learned potential PET-MAD, relaxations and nudged elastic bands for a vacancy's hops, then single points of the smaller cell in PET-OMat (53 atoms, at least 2 paths, minima and saddles relaxed again with 323 atoms): 4.7 min on 16 vCPUs (AMD EPYC).", "The learned potential PET-MAD, finite-difference Hessian to precondition DFT's steps, 3 runs (53 atoms): 39 to 46 s each on 4 vCPUs, summing to 2.1 min.", "r²SCAN single point, 4 runs (53 atoms, 1 k-point, charged cell): 16 to 20 s each on 4 vCPUs (AMD EPYC), summing to 70 s.", "r²SCAN single point, 2 runs (53 atoms, 1 k-point, charged cell): 16 to 18 s each on 4 vCPUs (AMD EPYC).", "Together these used 90 vCPU-minutes."]}}